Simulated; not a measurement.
{"material": "amorphous Fe₆₄Co₁₈B₁₀Ta₈", "nominal_atomic_percent": {"B": 10.0, "Co": 18.0, "Fe": 64.0, "Ta": 8.0}, "how_its_cells_were_made": "The learned potential PET-OMat-S 1.0 cooled 4 melts of about 100 atoms (starting temperature 3900 to 4400 K) at 110 to 120 K/ps, with its pressure corrected to DFT's, to 45% of their starting temperature, and then to 300 K in a few ps. VASP, in r²SCAN at one k-point, with collinear spin from a ferromagnetic start, then relaxed each glass's atoms and volume at 0 K. So fast a quench leaves more disorder than a real glass has, and the composition may really crystallise or unmix.", "cell": "Number 1 of 4. One cell's values scatter about the glass's.", "atoms_in_the_cell": {"B": 10, "Co": 18, "Fe": 64, "Ta": 8}, "structure": {"method": "A learned potential's quench, relaxed in r²SCAN by VASP.", "cubic_cell_side_angstrom": 10.499, "positions_angstrom": {"B": [[0.67, 1.68, 8.43], [10.05, 2.88, 1.33], [8.79, 7.11, 4.67], [2.62, 3.74, 0.43], [9.98, 5.68, 7.2], [6.71, 1.48, 2.53], [6.08, 6.94, 6.43], [7.61, 10.13, 7.58], [2.26, 7.0, 3.4], [9.82, 2.38, 3.08]], "Co": [[1.47, 10.16, 8.53], [2.7, 7.3, 5.47], [1.66, 10.15, 0.49], [4.79, 6.8, 9.16], [9.66, 9.3, 7.43], [9.84, 9.16, 4.82], [0.69, 4.21, 0.5], [3.69, 10.46, 9.62], [4.04, 9.52, 1.23], [9.94, 0.3, 9.79], [6.16, 7.76, 2.25], [0.15, 8.51, 10.1], [9.58, 2.79, 9.69], [9.11, 1.38, 7.79], [6.02, 2.95, 1.22], [4.0, 4.02, 1.88], [0.07, 7.15, 5.75], [1.59, 5.31, 4.31]], "Fe": [[5.06, 1.96, 9.39], [2.47, 1.32, 4.79], [3.23, 3.7, 4.1], [6.92, 4.04, 5.75], [2.22, 5.94, 10.16], [1.58, 9.45, 6.25], [6.81, 6.12, 4.46], [4.18, 6.05, 3.47], [9.42, 5.04, 5.13], [7.49, 0.97, 9.58], [5.74, 0.59, 0.87], [10.38, 6.47, 0.84], [8.36, 7.75, 1.0], [8.67, 4.52, 0.72], [8.44, 4.21, 7.75], [8.4, 0.28, 5.73], [8.42, 6.09, 2.72], [2.43, 0.06, 2.64], [6.27, 5.24, 1.89], [3.16, 5.7, 8.0], [10.19, 9.14, 2.13], [2.01, 5.41, 2.03], [4.67, 2.37, 5.53], [1.29, 1.92, 10.37], [4.54, 4.35, 10.0], [5.97, 10.07, 3.37], [8.23, 9.15, 9.46], [7.98, 8.61, 3.43], [5.32, 8.02, 4.85], [4.61, 3.51, 7.72], [2.56, 3.28, 6.41], [3.79, 8.39, 3.16], [8.96, 2.56, 5.37], [7.91, 3.45, 3.21], [5.6, 3.87, 3.73], [2.89, 8.29, 9.75], [6.17, 5.34, 7.84], [3.58, 1.78, 0.74], [7.93, 10.11, 1.27], [5.88, 10.3, 6.08], [1.38, 5.3, 6.53], [4.48, 1.63, 3.09], [3.75, 9.9, 5.06], [5.82, 8.73, 10.41], [0.56, 1.06, 6.44], [2.25, 3.53, 8.85], [8.15, 6.43, 6.68], [9.14, 6.9, 8.91], [10.21, 4.49, 2.79], [0.09, 3.37, 7.25], [1.52, 8.87, 3.97], [6.66, 1.66, 4.59], [6.76, 8.07, 8.0], [0.19, 5.08, 9.02], [0.73, 3.13, 4.83], [10.34, 0.85, 1.57], [0.06, 6.99, 3.32], [8.17, 2.02, 1.13], [7.0, 3.49, 9.63], [8.5, 0.69, 3.37], [7.52, 8.51, 5.78], [0.28, 0.69, 4.03], [5.74, 10.22, 8.53], [1.85, 7.97, 1.52]], "Ta": [[4.12, 8.4, 7.33], [4.44, 5.37, 5.82], [1.66, 2.61, 2.45], [4.24, 6.7, 1.03], [1.13, 7.49, 8.0], [6.72, 1.99, 7.27], [6.97, 6.2, 10.13], [3.41, 0.94, 7.32]]}}, "density": {"method": "The volume that VASP's r²SCAN gave after the learned potential's quench.", "known_error": "Against 31 measured amorphous metals it was 3% high on average, and its root-mean-square error in a change was 9%.", "g_per_cm3": 8.88}}